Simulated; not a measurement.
{"formula": "In4Te3Se", "space_group": "Pmn2_1", "property": "band gap", "method": {"name": "HSE06, without phonons or spin–orbit coupling, but for the values that name the coupling", "program": "dft", "known_error": "In our tests on 27 semiconductors to which it gave under 1 eV, HSE06 missed the measured gap by 0.2 eV on average."}, "notes": ["HSE06's band edges were sought on its k-mesh, at points where the ground state's bands lie at or near their edges, and where its own levels pointed to a narrower gap. So a place that symmetry doesn't fix is usually taken from those bands, and is only rough.", "The change that spin–orbit coupling makes to the gap is from HSE06 made self-consistent with it.", "Coordinates of k are in the reciprocal axes of the conventional cell."], "values": {"band_gap_eV": 0.47, "gap_type": "indirect", "valence_top_at": "Γ", "conduction_bottom_at": "near k = (0, 0.29, 0)", "least_direct_gap_eV": 0.77, "least_direct_gap_at": "near k = (0, 0.18, 0)", "band_gap_with_spin_orbit_eV": 0.45, "least_direct_gap_with_spin_orbit_eV": 0.75}, "structure": {"cell": {"a": 8.678, "b": 9.759, "c": 6.907}, "sites": [["In", "2a", 0, 0.1079, 0], ["In", "2a", 0, 0.8404, 0.4834], ["In", "4b", 0.1947, 0.3444, 0.4261], ["Te", "2a", 0, 0.8322, 0.8921], ["Te", "4b", 0.2295, 0.2966, 0.8866], ["Se", "2a", 0, 0.0951, 0.3802]], "relaxed_in": "r²SCAN+rVV10", "starting_structure": "a calculated one from the Alexandria database"}, "ground_state": {"method": "r²SCAN+rVV10", "program": "dft", "energy_above_hull_meV_per_atom": 150, "band_gap_eV": 0.16, "band_gap_with_spin_orbit_eV": 0.15, "magnetic_order": "none"}, "notes_on_the_results": {"notes": ["At their nearest, the two edges' k-points lie 0.19 Å⁻¹ apart.", "The coupling changes the ground state's gap by at most a third, and on average narrows its direct gaps by under a third of the least one, so the bands are taken not to be inverted by it."]}, "run_times": {"this_property": ["HSE06 single point with band energies, 6 runs (16 atoms): from 33 s (3×3×3 k-mesh, bands at 6 k-points) to 71 s (36 k-points, bands at 12 k-points) on 32 vCPUs (AMD EPYC), summing to 5.4 min.", "HSE06 single point with band energies, 3 runs (16 atoms, 8 k-points): from 34 s to 45 s (both of those: bands at 6 k-points) on 16 vCPUs (AMD EPYC), summing to 2.0 min.", "HSE06+SOC single point with band energies, 3 runs (16 atoms, 3×3×3 k-mesh): from 4.0 min (bands at 3 k-points) to 10 min (bands at 12 k-points) on 32 vCPUs (AMD EPYC), summing to 24 min.", "Together these used 16 vCPU-hours."]}}